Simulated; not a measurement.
{"formula": "Sc3NiRu2In3", "space_group": "P-62m", "property": "Bader charges", "method": {"name": "r²SCAN, with Bader's analysis of the density", "program": "our DFT code", "known_error": "In our tests on over 100 crystals, our DFT code's and VASP's mean charges of an element differed by 0.01 e in the median, and by about 0.3 e at most, in perchlorates, where our DFT code's match a calculation with all the electrons."}, "notes": ["A Bader charge is not an oxidation state: in a salt it's usually smaller, and in an alloy it also counts how the atoms share the space.", "Our own script averages the atoms' charges, and gives any maximum of the density on a bond between two like atoms of a non-metal or metalloid to those atoms.", "Electrons between the atoms, as in an electride, count as an atom's unless the density has a maximum there."], "structure": {"cell": {"a": 7.484, "c": 3.384}, "sites": [["Sc", "3f", 0.4018, 0, 0], ["Ni", "1a", 0, 0, 0], ["Ru", "2d", "1/3", "2/3", 0.5], ["In", "3g", 0.737, 0, 0.5]], "relaxed_in": "r²SCAN", "starting_structure": "a calculated one from the Alexandria database"}, "values": {"mean_charges_e": {"Sc": 1.52, "Ni": -0.88, "Ru": -1.6, "In": -0.16}, "mean_basin_volumes_Å3": {"Sc": 11.3, "Ni": 16.6, "Ru": 25.2, "In": 21.1}}, "ground_state": {"method": "r²SCAN", "program": "our DFT code", "energy_above_hull_meV_per_atom": 62, "magnetic_order": "none"}, "repeats": [{"of": "Bader's analysis", "report": ["The program critic2 divided VASP's r²SCAN density of our DFT code's structure among the atoms by Bader's method.", "Bader charges, in e, as each element's mean: Sc +1.50, Ni −0.88, Ru −1.58 and In −0.15."]}], "run_times": {"this_property": ["Our DFT code, r²SCAN single point with Bader charges (9 atoms, 735 k-points): 57 s on 4 vCPUs (Intel Xeon)."]}}